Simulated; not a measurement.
{"formula": "HfGeMoO6", "space_group": "P4_2nm", "property": "band gap and magnetic moments under pressure", "method": {"name": "r²SCAN+U (U = 2.7 eV on Mo), from cells of slightly less and more volume with the shape and atoms relaxed, at 0 K", "program": "dft", "known_error": "In our tests of r²SCAN on nine mostly stiff crystals without moments, the gap's dE/d ln V was on average 1.0 eV from the measured one and its dE/dP 7 meV per GPa, though a soft crystal's error per GPa can be many times that, and those tests say nothing of a magnet's slopes."}, "notes": ["The slopes leave out spin–orbit coupling, which can change them.", "The remaining notes are on the crystal's structure and ground state.", "The gap in r²SCAN+U may be too narrow, but a U on Mo or W can also open a gap in a crystal that is really a metal.", "r²SCAN+U can choose the wrong magnetic order, or give one to a crystal that really has none."], "caution": "Some of these results are doubtful; see the notes after them.", "values": {"gap_slope_with_pressure_meV_per_GPa": 0.9, "gap_slope_with_log_volume_eV": -0.21, "least_direct_gap_slope_with_log_volume_eV": -0.32, "log_moment_slope_with_log_volume": 0.23, "hydrostatic_bulk_modulus_GPa": 241}, "structure": {"cell": {"a": 4.65, "c": 9.259}, "sites": [["Hf", "2a", 0, 0, 0], ["Ge", "2a", 0, 0, 0.3376], ["Mo", "2a", 0, 0, 0.6715], ["O", "4c", 0.1868, 0.1868, 0.4942], ["O", "4c", 0.1936, 0.1936, 0.1813], ["O", "4c", 0.2117, 0.2117, 0.8365]], "relaxed_in": "r²SCAN+U (U = 2.7 eV on Mo)", "starting_structure": "a calculated one from the Alexandria database"}, "ground_state": {"method": "r²SCAN+U", "program": "dft", "energy_above_hull_meV_per_atom": 80, "band_gap_eV": 1.52, "band_gap_with_spin_orbit_eV": 1.52, "magnetic_order": "antiferromagnetic"}, "notes_on_the_results": {"notes": ["With 2% less and more volume (steps of 0.02 in ln V), and the shape and atoms relaxed, in the same magnetic order, the pressure changes by +5.04 and −4.59 GPa, which is a bulk modulus of 241 GPa. Each 1% of volume changes a by 0.38% and c by 0.24%.", "The r²SCAN+U gap changes by +3 meV when squeezed and by −6 meV when stretched, so dE/d ln V is −0.21 eV and dE/dP is 0.9 meV per GPa. The two sides differ, so that slope is rough.", "The least direct gap changes by +5 meV when squeezed and by −8 meV when stretched, so its dE/d ln V is −0.32 eV and its dE/dP is 1.3 meV per GPa.", "The integral of the spin density's size, which is 0.24 μB per atom, changes by −0.45% when squeezed and by +0.46% when stretched, so d ln m/d ln V is 0.23.", "A small strain leads to a lower energy, so the structure may be unstable, and these results are for it with its symmetry kept.", "A slope of under 1 eV in the volume is within the method's error, so even its sign is unsure."]}, "run_times": {"this_property": ["r²SCAN+U relaxation in a fixed cell, 5 runs (36 atoms, 100 k-points, spin-polarised): from 43 s (2 steps) to 78 s (5 steps) on 16 vCPUs (AMD EPYC), summing to 4.6 min.", "r²SCAN+U single point with band energies, 3 runs (36 atoms, 100 k-points, bands at 34 k-points, spin-polarised): 47 to 58 s each on 16 vCPUs (AMD EPYC), summing to 2.6 min.", "Together these used 1.9 vCPU-hours."]}}